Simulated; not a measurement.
{"formula": "Hf3Cu4Ge2", "space_group": "P-62m", "property": "plasma frequency and Fermi velocity", "method": {"name": "r²SCAN", "program": "The DFT code and BoltzTraP2 26.3.1", "known_error": "In our tests on 28 metals, its plasma frequencies missed the measured ones by 13% in the median and were mostly too high, most of all in the magnets Fe and FeSn, at 1.7 and 2.6 times the measured."}, "notes": ["BoltzTraP2 interpolated the bands from 816 irreducible k-points. The sums over the Fermi surface are at 300 K, without spin–orbit coupling. The plasma frequency is Drude's, unscreened. All electrons are taken to have one mean free path λ, which isn't calculated. Correlations that make electrons heavier are left out."], "structure": {"cell": {"a": 6.338, "c": 3.981}, "sites": [["Hf", "3f", 0.4102, 0, 0], ["Cu", "1a", 0, 0, 0], ["Cu", "3g", 0.7607, 0, 0.5], ["Ge", "2d", "1/3", "2/3", 0.5]], "relaxed_in": "r²SCAN", "starting_structure": "a calculated one from the Materials Project"}, "values": {"plasma_frequency_eV": 2.43, "rms_fermi_velocity_1e5_m_per_s": 3.2, "resistivity_times_mean_free_path_1e-16_ohm_m2": 29.1, "lowest_plasma_frequency_eV": 2.42, "highest_plasma_frequency_eV": 2.44, "resistivity_times_mean_free_path_along_best_axis_1e-16_ohm_m2": 28.4, "resistivity_times_mean_free_path_along_worst_axis_1e-16_ohm_m2": 30.6}, "ground_state": {"method": "r²SCAN", "program": "dft", "energy_above_hull_meV_per_atom": 0, "magnetic_order": "none"}, "notes_on_the_results": {"notes": ["The plasma frequency is 2.44 eV in the ab plane and 2.42 along c, with a root mean square of 2.43.", "The resistivity times λ is 28.4 × 10⁻¹⁶ Ω m² in the ab plane and 30.6 along c, with a harmonic mean of 29.1."]}, "run_times": {"this_property": ["r²SCAN single point with band energies, 2 runs (9 atoms, 360 k-points): 28 s (bands at 70 k-points) and 40 s (bands at 144 k-points) on 4 vCPUs (AMD EPYC).", "r²SCAN single point with band energies, 5 runs (9 atoms, 360 k-points): from 19 s (bands at 324 k-points) to 33 s (bands at 816 k-points) on 16 vCPUs (AMD EPYC), summing to 1.9 min.", "BoltzTraP2, band interpolation and Boltzmann transport, 4 runs (9 atoms): from 3 s (5 bands, 70 irreducible k-points) to 8 s (6 bands, 816 irreducible k-points) on 4 vCPUs (AMD EPYC), summing to 17 s.", "Together these used 37 vCPU-minutes."]}}